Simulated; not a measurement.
{"formula": "Na2SrTa2O7", "space_group": "I4/mmm", "property": "effective masses", "method": {"name": "r²SCAN without spin–orbit coupling or phonons, as the bare bands' conductivity masses, averaged over each edge's carriers at 300 K", "program": "The DFT code and BoltzTraP2 26.3.1", "known_error": "We have no test on bands as narrow as its holes', whose masses depend strongly on the functional, and whose real carriers often hop as small polarons, while in our tests the electrons' masses of 12 semiconductors were 8% off HSE06's."}, "notes": ["A carrier's mass is the harmonic mean over directions.", "The distance to the next band is the least at one k-point, among the states within 0.1 eV of the edge.", "Values are capped at 50 mₑ. A heavier mass is only rough, and the interpolation's noise can make it far too light.", "Coordinates of k are in the reciprocal axes of the conventional cell.", "The remaining notes are on the crystal's structure and ground state.", "The gap in r²SCAN is typically 20 to 30% too narrow, by our tests."], "structure": {"cell": {"a": 3.95, "c": 20.48}, "sites": [["Na", "4e", 0, 0, 0.1966], ["Sr", "2a", 0, 0, 0], ["Ta", "4e", 0, 0, 0.3963], ["O", "2b", 0, 0, 0.5], ["O", "4e", 0, 0, 0.3063], ["O", "8g", 0, 0.5, 0.0939]], "relaxed_in": "r²SCAN", "starting_structure": "a calculated one, made by putting other elements into a structure from the Materials Project or the Crystallography Open Database and relaxing it with the learned potential PET-OMat"}, "values": {"electron_mass_mₑ": 0.47, "electron_masses_by_direction_mₑ": {"in the ab plane": 0.31, "along c": "over 50"}, "electron_density_of_states_mass_mₑ": 1.2, "effective_density_of_conduction_states_at_300_K_per_cm3": 3.3e+19, "conduction_bottom_at": "Γ", "distance_to_the_next_conduction_band_eV": 0.09, "hole_mass_mₑ": 3.4, "hole_masses_by_direction_mₑ": {"in the ab plane": 2.7, "along c": 7.7}, "hole_density_of_states_mass_mₑ": 4.7, "effective_density_of_valence_states_at_300_K_per_cm3": 2.5e+20, "valence_top_at": "zone-boundary point k = (0.5, 0.5, 0)", "distance_to_the_next_valence_band_eV": 0.0}, "ground_state": {"method": "r²SCAN", "program": "dft", "energy_above_hull_meV_per_atom": 16, "magnetic_order": "none"}, "notes_on_the_results": {"notes": ["Electrons, whose edge lies at Γ: 0.31 mₑ in the ab plane and 17000 along c, with a harmonic mean of 0.47. Their density-of-states mass, with all bands and valleys, is 1.19 mₑ. At the edge's own wavevector, the next band lies 0.10 eV higher. Among the states within 0.1 eV of the edge, that vertical distance falls to about 0.09 eV."]}, "run_times": {"this_property": ["r²SCAN single point with band energies, 2 runs (12 atoms, 64 k-points): 3 s (bands at 1 k-point) and 7 s (bands at 45 k-points) on 4 vCPUs (AMD EPYC).", "r²SCAN single point with band energies, 5 runs (12 atoms, 64 k-points): from 8 s (bands at 176 k-points) to 17 s (bands at 320 k-points) on 16 vCPUs, summing to 62 s.", "BoltzTraP2, band interpolation and Boltzmann transport (12 atoms, 4 bands, 537 irreducible k-points): 17 s on 4 vCPUs (AMD EPYC).", "Together these used 18 vCPU-minutes."]}}